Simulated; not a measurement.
{"formula": "Sr3Ta6Si4O26", "space_group": "P-62m", "property": "point defect", "of": {"defect": "F on O's site", "site": ["O", "3f", 0.7848, 0, 0]}, "method": {"name": "r²SCAN supercell at one k-point, searched from several starting structures in PBEsol, corrected for its size, and set against HSE06's band edges", "program": "VASP 6.6.1, with our DFT code for the band edges and the permittivity, and pydefect 0.10.1 for the correction"}, "notes": ["Charges from +1 to −1 were calculated, in a supercell of 117 atoms whose images lie 11.7 Å apart. There, at one mean-value k-point, away from Γ, VASP relaxed eleven defect structures with PBEsol, and then, with r²SCAN, the best at each charge that the defect held. A relaxation stops, often at its first step in the second functional, once it is predicted to gain under 4 meV more in the first or 8 meV in the second, and that gain is counted. One that runs out of steps may have up to 50 meV left. The size correction (after Kumagai and Oba) uses a static permittivity of 30 to 71 by axis. Of three sites it is on the one that is lowest at a charge of +1, by 0.17 and 2.13 eV in PBEsol. Its other charges were started only there, and on another site its levels may differ. Of the five sites that O has, only three were calculated.", "Only the nearest neighbours are listed, so longer bonds may be left out. In such a compound of Ta, HSE06's gap may be too wide as well as too narrow, and the levels' depths err with it. The edges' error also passes into the formation energies of charged states, and of those with a shallow or localised carrier.", "The remaining notes are on the crystal's structure and ground state.", "In a wide-gap oxide of Ti, V, Nb, Ta, Mo or W, the gap in r²SCAN is typically 0 to 15% below the measured edge of absorption, by our tests."], "caution": "Some of these results are doubtful; see the notes after them.", "structure": {"cell": {"a": 8.932, "c": 7.633}, "sites": [["Sr", "3f", 0.3993, 0, 0], ["Ta", "6i", 0.7616, 0, 0.255], ["Si", "4h", "1/3", "2/3", 0.2891], ["O", "2d", "1/3", "2/3", 0.5], ["O", "3f", 0.7848, 0, 0], ["O", "3g", 0.713, 0, 0.5], ["O", "6i", 0.187, 0, 0.2713], ["O", "12l", 0.1774, 0.6868, 0.2061]], "relaxed_in": "r²SCAN", "starting_structure": "a measured one from the Crystallography Open Database"}, "values": {"host_band_gap_eV": 4.71, "stable_charges": [1, 0], "further_charges_may_be_stable": true, "transition_levels": [{"charges": "+1/0", "above_valence_band_eV": 4.64, "below_conduction_band_eV": 0.07, "kind": "electron localised at the defect"}], "formation_energy_with_fermi_level_at_valence_band_top_eV": {"+1": -4.03, "0": 0.61}, "formation_energy_with_fermi_level_in_mid_gap_eV": -1.68, "growth_for_these_energies": {"favours_the_defect": "most", "chemical_potentials_from_elements_at_0_K_eV": {"F": -4.54, "O": -4.14}, "in_equilibrium_with": ["solid SiO₂ from the Materials Project", "solid SrTa₂O₆ from the Materials Project", "solid SrF₂ from the Materials Project", "solid Ta₅Si₃ from the Materials Project", "solid SrTa₄O₁₁ from the Materials Project"]}, "unpaired_electrons": {"+1": 0, "0": 1}}, "ground_state": {"method": "r²SCAN", "program": "our DFT code", "energy_above_hull_meV_per_atom": 5, "magnetic_order": "none"}, "notes_on_the_results": {"notes": ["Aligned by the mean electrostatic potential, HSE06's valence-band top lies 0.74 eV below r²SCAN's, and its conduction-band bottom 0.26 eV above r²SCAN's, whose gap is 3.70 eV with the supercell's settings. These values leave out spin–orbit coupling, which narrows the ground state's gap by 0.04 eV. Unless it is said below, a deep level stays put while those edges move, so its depth changes by that edge's shift.", "At the level (+1/0) the electron is localised on a single Ta (one with 1 F and 5 O neighbours). Its energy is taken from the orbital that it fills, in the distorted cell with that orbital empty, since r²SCAN would spread it out, and moves with the conduction-band bottom from r²SCAN to HSE06. It isn't known whether the defect can turn negative, since no starting structure put a second electron into the first one's distortion.", "At a charge of +1, it has 2 Ta at 2.11 Å, where O had 2 Ta at 1.96 Å. At a charge of 0 the defect has the localised electron. 75% of its orbital is on one Ta. The Ta's 5 bonds to O, of 1.82 to 2.02 Å, lengthen by between 0.01 and 0.10 Å, and its bond to F, of 2.11 Å, lengthens by 0.03 Å.", "These energies put the crystal 5 meV per atom above its competing phases of other formulas, which is within the functional's error, so it is taken as level with them, which narrows the chemical potentials' range or fixes them.", "At a charge of −1 the extra electrons spread widely from each of the search's usual starting structures that settled in PBEsol, whose conduction band lies too low. So three distorted starting structures were relaxed again at a k-point where that band lies 0.17 eV higher. None gave a settled structure with those electrons localised in the gap. A DX centre isn't ruled out.", "These further numbers aren't settled. The distortion that traps the electron costs 1.07 eV, so that its light would peak at 3.57 eV.", "F₂ and O₂ are taken as no richer than at 1000 K and 1 bar, and all else is at 0 K. With the Fermi level less than 4.03 eV above the valence-band top its energy is below zero, so it would form until it had pushed the Fermi level back."], "on_the_method": {"known_error": "Twenty donors' levels were 0.15 eV from measured ones on average, but the seven deeper than 0.1 eV were 0.4 off and the worst 1.4; formation energies were 0.5 eV off for Schottky and Frenkel pairs, nearly all in halides, and a like calculation of neutral oxygen vacancies was 0.8 eV off."}}, "run_times": {"this_property": ["Our DFT code, HSE06 single point (39 atoms, 3×3×3 k-mesh): 2.5 min on 16 vCPUs (AMD EPYC).", "Our DFT code, r²SCAN single point with band energies (39 atoms, 4×4×4 k-mesh, bands at 4 k-points): 16 s on 16 vCPUs (AMD EPYC).", "Our DFT code, r²SCAN DFPT Γ-point phonons, permittivity and Born charges with their ground state (39 atoms, 3×3×3 k-mesh, further k-points of its own for the field's response): 2.7 min on 16 vCPUs (AMD EPYC).", "pydefect, finite-size charge corrections, 13 runs: 3 to 6 s each on 4 vCPUs (AMD EPYC), summing to 42 s.", "Its runs, timed or not, include those on the perfect crystal, and any on an element, but not those behind its hull of competing phases."]}}